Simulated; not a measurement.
{"formula": "MnGa2WO8", "space_group": "Cmmm", "property": "orbital make-up of the electronic states", "method": {"name": "r²SCAN+U (U = 1.7 eV on Mn and 3 eV on W), with Löwdin's projections of the states", "program": "our DFT code", "known_error": "In our tests on eleven compounds of Cr to Ni, VASP's U, which acts on other orbitals than our DFT code's, gave the d states 1 to 9 points more of the valence edge, in one made the lowest empty state another band's, and moved the d states' centre up by up to 0.4 eV and the anion's p down by up to 0.6 in the five where those were compared, while another choice of orbitals often changes a share by 10 to 60% of itself."}, "notes": ["Our DFT code projects the states on free atoms' orbitals, made orthogonal by Löwdin's method, and our own script averages over energy, so counts and shares are approximate.", "A shell's centre is the mean energy of the middle 80% of its filled states, over all its element's atoms, and its marks are the means around their 10% and 90% points. Its count includes its share of the bonds, so a formally empty shell has one too.", "What a shell has below the lowest energy that is counted, as in the 2s bands of N, O and F, is left out, so its count can be short.", "Energies are from the valence-band top, and states are counted down to −12 eV, or −17 for Ga 4s. A shell may have gaps between its marks, so its centre is a mean and needn't be a level. Weight in a distant band can pull a mark far out, and the centre too.", "The U lowers the filled states of the shell that it acts on and raises the empty ones, so these figures depend on its size.", "The shares of the highest filled and the lowest empty state are means over any states that are degenerate with them. Those within 0.3 eV can differ, since a flatter band nearby can outweigh that state.", "The rest of the states lies in shells that aren't named, such as most elements' outer s, or in no orbital, as between the atoms. Most metals' empty p shells aren't projected on, so their neighbours' counts and shares take in part of that weight.", "These states are calculated without spin–orbit coupling, which would split W 5d.", "The remaining notes are on the crystal's structure and ground state.", "In our tests on oxides, the gap in r²SCAN with a U missed measured ones by 0.5 eV on average, and was about as often too wide as too narrow.", "r²SCAN+U can choose the wrong magnetic order, or give one to a crystal that really has none."], "values": {"filled_shells": {"Mn 3d": {"electrons_per_atom": 4.8, "centre_eV": -4.22, "lower_mark_eV": -6.2, "upper_mark_eV": -1.6}, "Ga 4s": {"electrons_per_atom": 0.5, "centre_eV": -6.18, "lower_mark_eV": -7.3, "upper_mark_eV": -3.1}, "Ga 4p": {"electrons_per_atom": 0.7, "centre_eV": -4.23, "lower_mark_eV": -6.4, "upper_mark_eV": -1.8}, "W 5d": {"electrons_per_atom": 2.9, "centre_eV": -4.98, "lower_mark_eV": -6.9, "upper_mark_eV": -2.6}, "O 2p": {"electrons_per_atom": 4.9, "centre_eV": -3.04, "lower_mark_eV": -6.1, "upper_mark_eV": -0.8}}, "shares_within_0.3_eV_of_the_valence_band_top_percent": {"O 2p": 92, "Mn 3d": 6, "the rest": 1}, "shares_within_0.3_eV_of_the_conduction_band_bottom_percent": {"Mn 3d": 38, "W 5d": 36, "O 2p": 16, "Ga 4s": 3, "Ga 4p": 1, "the rest": 7}, "shares_of_the_highest_filled_state_percent": {"O 2p": 98, "Mn 3d": 1, "the rest": 1}, "shares_of_the_lowest_empty_state_percent": {"Mn 3d": 41, "W 5d": 37, "O 2p": 10, "Ga 4s": 5, "Ga 4p": 1, "the rest": 7}}, "structure": {"cell": {"a": 6.316, "b": 6.622, "c": 5.853}, "sites": [["Mn", "2a", 0, 0, 0], ["Ga", "4l", 0, 0.5, 0.242], ["W", "2d", 0, 0, 0.5], ["O", "4g", 0.297, 0, 0], ["O", "4h", 0.3037, 0, 0.5], ["O", "8n", 0, 0.1884, 0.2526]], "relaxed_in": "r²SCAN+U (U = 1.7 eV on Mn and 3 eV on W)", "starting_structure": "a calculated one from the Alexandria database"}, "ground_state": {"method": "r²SCAN+U", "program": "our DFT code", "energy_above_hull_meV_per_atom": 41, "magnetic_order": "antiferromagnetic"}, "run_times": {"this_property": ["Our DFT code, r²SCAN+U single point with density of states (24 atoms, 96 k-points, 768-point k-mesh for the density of states, spin-polarised): 52 s on 16 vCPUs (AMD EPYC)."]}}